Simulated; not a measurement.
{"fragment": "Al", "formula": "Al", "covered_by": "C*, 11 in the cell, or 9.5 a nm²", "face": "Al₃Sc(111)", "about": "Part of a network of reactions for the thermal atomic layer deposition of Al3Sc on itself. The slab was cut from the crystal at rev-vdW-DF2's lattice (a = 4.094 Å), and is 7.3 Å thick, with its lowest 50% of atoms held and Al and Sc outermost. In rev-vdW-DF2 it had the lowest surface energy of 9 endings of 5 low-index faces that aren't polar, each in its smallest cell, at chemical potentials midway between those of the film's equilibria with its two neighbouring solids. In rev-vdW-DF2's tests of this slab with Cl, CO and an adatom, a finer k-mesh than the energies' moved an energy of adsorption by up to 0.03 eV (2.3%), a wider cell (where the site was the same) by 0.04 eV (2.8%), and more held layers by 0.11 eV (7.6%), where the percentages are of those energies' mean size.", "method": "Plane-wave PAW DFT in our DFT code. rev-vdW-DF2 made the structures and vibrations, from starts that learned potentials proposed, and r²SCAN+rVV10, optB88-vdW and RPBE are single points on those structures. optB88-vdW is close kin to rev-vdW-DF2, so their agreement shows little. RPBE has no dispersion, so it binds large fragments too weakly, to the slab and to each other. A star marks what is adsorbed. Energies are electronic, with no zero-point energy unless they say so. PET-MAD ran with D3 dispersion. The slab is Al48Sc16, with its lowest 32 atoms held, in a cell of 1.16 nm² by 22.5 Å, with a dipole correction. Its k-mesh is 2×2 shifted for structures and 3×3 shifted for energies, which are extrapolated from a Gaussian smearing of 0.2 eV. Each energy had a search for lower electronic states. rev-vdW-DF2's also tested for a magnet, and the other methods have spin only where it found one. In a bond or a structure the slab's atoms are marked (s) and the layer's (l), and z is from the slab's highest atom under the layer alone. Atoms count as bonded within 1.22 times the sum of their covalent radii plus 0.1 Å, and hollows of different stacking aren't told apart. Wavenumbers are with the slab held still, so by the reduced mass the stretch of a bond to one of its atoms is too low, by up to about half where that atom is much the lighter. The layer is held still too, so the stretch of a heavy atom's bond to one of its light atoms can be several times too low. The layer's copies are spectators, and whatever the equation names is added to them. Every structure has that same count, which stay whole on the slab but are arranged anew, and its energy is taken against the layer alone, as its own search arranged it, which needn't be the lowest way. What is added can squeeze the spectators into the rest of a small cell, which can cost more than on a wide face at this coverage. Only a metal atom that is added, bare or in a complex, may bond to spectators, and not if one of its ligands is their like. Any other bond to one counts as another species, and so as another step. Whether such a layer would form, or last at a process's temperature, isn't tested here.", "the_layer_alone_in_rev-vdW-DF2": {"copies_by_their_bonds": {"C to 4 Al and 2 Sc": 5, "C to 3 Al and 1 Sc": 3, "C to 3 Al and 2 Sc": 2, "C to 3 Al and 3 Sc": 1}, "copies_under_a_slab_atom": 4, "it_rebuilds_the_face": "It moves atoms of the slab by up to about 1.6 Å."}, "known_errors": ["Against 9 binding energies of H, O and small molecules on Ru, Rh and Ir, derived from measurements, the mean absolute error was 0.33 eV (29% of the mean size) in rev-vdW-DF2, 0.49 (43%) in r²SCAN+rVV10, 0.33 (29%) in optB88-vdW and 0.29 (25%) in RPBE. In rev-vdW-DF2, all of them were too strong. RPBE's error is mostly that of NH₃ and two alkanes, which it binds too weakly or not at all. In rev-vdW-DF2, 7 differences between them of over 0.2 eV (0.61 on average) were 25% off, and 100% had the right sign. So rev-vdW-DF2 missed our pass mark (0.2 eV and 25%, with differences under 50% off and 85% right in sign). Trends between faces are barely tested. No measured case had a halogen, a precursor or a large ligand, or was on Mo or a compound.", "That check is of clean faces. Among spectators only two values were checked, water's binding among O on Ru and CO's barrier to burning among O on Rh (with 0.44 of a layer, against the measured 0.5), and the mean absolute error was 0.18 eV (20% of the mean size) in rev-vdW-DF2, 0.33 (37%) in r²SCAN+rVV10, 0.18 (21%) in optB88-vdW and 0.27 (30%) in RPBE. These are too few for a pass.", "A lower arrangement may exist. A fragment that is no step's reactant has seldom had such a start.", "Of 161 random states and tops on covered faces, a search twice as long from another seed found one lower by over 0.1 eV for 29 (18%), by 1.12 eV at most, and only a higher one for 25. It found one for 1 of the 2 that had none.", "In 14 random cases with no spin in the narrower cells, VASP's r²SCAN+rVV10 gave the saddles' heights over their two ends within 0.008 eV of this program's on average (1.0% of their mean size), and 0.04 eV at worst."], "search": "The learned potential PET-MAD relaxed 64 starts, and then 32 changes to the lowest. Some were set aside, as one of the slab's atoms left its site (6 starts); two spectators came within bonding distance (2 starts). Another learned potential relaxed the lowest again. DFT relaxed 4 of the proposed structures.", "reaction": "Al(solid) → Al*", "its_energy_eV": {"covered": {"r²SCAN+rVV10": 0.19, "optB88-vdW": 0.07, "RPBE": 0.21, "signs": "agree"}, "clean": {"rev-vdW-DF2": 0.05, "r²SCAN+rVV10": 0.04, "optB88-vdW": -0.02, "RPBE": 0.1}}, "rise_from_the_clean_face_eV": {"optB88-vdW": 0.09, "RPBE": 0.11, "signs": "agree"}, "in_rev-vdW-DF2": {"bonded": "Al to 3 Al and 1 Sc", "bonded_on_the_clean_face": "Al to 3 Al", "bonds_to_the_slab_Å": {"Al1–Al(s)": [2.59, 2.66, 2.68], "Al1–Sc(s)": [3.43]}, "bader_charge_e": "not given, as its basins were doubtful", "work_function_eV": {"the_layer_alone": 4.17, "with_it": 4.22}, "wavenumbers_cm-1": "149 164 235", "to_the_nearest_spectators_Å": ["Al1–C(l) 4.01", "Al1–C(l) 4.22", "Al1–C(l) 4.23"], "structure_Å": "Al1 0.00 0.00 0.62; Sc(s) -2.68 1.19 -1.15; Al(s) 0.07 1.40 -1.55; Al(s) 1.44 -1.07 -1.34; Al(s) -1.29 -1.20 -1.39; C(l) 2.35 -2.77 -1.07; C(l) -1.52 2.25 -2.60; C(l) 1.55 2.11 -2.69"}, "notes_on_the_results": {"doubts": ["Al*, with the layer, moves an atom of the slab by about 1.21 Å, so it doesn't simply lie on the face as that was cut."]}, "run_times": ["a search for a fragment's layers with the learned potential PET-MAD (80 atoms): 2,772 s on 16 vCPUs (AMD EPYC).", "anneals by molecular dynamics, and relaxations with a learned potential, and not DFT (75 atoms): 147 s on one shared H100.", "relaxations with a learned potential, and not DFT, 2 runs (75 to 76 atoms): 1 to 3 s each on one shared H100.", "rev-vdW-DF2 relaxation of a slab in our DFT code, 9 runs (75 to 76 atoms): 30 to 69 s each on 16 vCPUs (AMD EPYC, Intel Xeon).", "rev-vdW-DF2 single point on a slab in our DFT code, with a search for lower electronic states, 6 runs (75 to 76 atoms): 19 to 449 s each on 16 vCPUs (AMD EPYC, Intel Xeon).", "a search for a fragment's poses with the learned potential PET-MAD (65 atoms): 46 s on 16 vCPUs (AMD EPYC).", "a search for a fragment's poses among spectators with the learned potential PET-MAD (76 atoms): 257 s on 16 vCPUs (AMD EPYC).", "r²SCAN+rVV10 single point on a slab in our DFT code, with a search for lower electronic states, 3 runs (75 to 76 atoms): 69 to 161 s each on 16 vCPUs (AMD EPYC, Intel Xeon).", "optB88-vdW single point on a slab in our DFT code, with a search for lower electronic states, 3 runs (75 to 76 atoms): 27 to 35 s each on 16 vCPUs (AMD EPYC, Intel Xeon).", "RPBE single point on a slab in our DFT code, with a search for lower electronic states, 3 runs (75 to 76 atoms): 17 to 76 s each on 16 vCPUs (AMD EPYC, Intel Xeon).", "rev-vdW-DF2 force constants of an adsorbate by finite differences in our DFT code (76 atoms): 51 s on 16 vCPUs (AMD EPYC)."]}